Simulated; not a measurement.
{"formula": "Cs2BaSrF6", "space_group": "P2_1/c", "property": "orbital make-up of the electronic states", "method": {"name": "r²SCAN, with Löwdin's projections of the states", "program": "our DFT code", "known_error": "In our tests on 61 crystals, our DFT code and VASP agreed within 0.05 eV on a centre and 1 point on a share nine times in ten, but another choice of orbitals often changes a share by 10 to 60% of itself, and typically moves a centre by 0.1 eV, or by 0.3 for an early metal's d and 0.7 for a metal's p."}, "notes": ["Our DFT code projects the states on free atoms' orbitals, made orthogonal by Löwdin's method, and our own script averages over energy, so counts and shares are approximate.", "A shell's centre is the mean energy of the middle 80% of its filled states, over all its element's atoms, and its marks are the means around their 10% and 90% points. Its count includes its share of the bonds, so a formally empty shell has one too.", "What a shell has below the lowest energy that is counted, as in the 2s bands of N, O and F, is left out, so its count can be short.", "Energies are from the valence-band top, and states are counted down to −12 eV, or −17 for Cs 5p and Ba 5p. A shell may have gaps between its marks, so its centre is a mean and needn't be a level. Weight in a distant band can pull a mark far out, and the centre too.", "The shares of the highest filled and the lowest empty state are means over any states that are degenerate with them. Those within 0.3 eV can differ, since a flatter band nearby can outweigh that state.", "The empty d shells of Ba and Sr are projected on for the shares, and not for the counts.", "The empty d shell of Cs isn't projected on, so the other atoms' shares take in part of that weight.", "The d shells of Ba and Sr are wide enough to take in part of the neighbours' states, so their weight in the filled states can be too high.", "These states are calculated without spin–orbit coupling, which would split Ba 5p and Cs 5p.", "The remaining notes are on the crystal's structure and ground state.", "The gap of a halide in r²SCAN is typically 25 to 35% too narrow, by our tests."], "caution": "Some of these results are doubtful; see the notes after them.", "values": {"filled_shells": {"Cs 5p": {"electrons_per_atom": 5.9, "centre_eV": -4.83, "lower_mark_eV": -4.9, "upper_mark_eV": -4.4}, "Ba 5p": {"electrons_per_atom": 5.9, "centre_eV": -8.3, "lower_mark_eV": -8.3, "upper_mark_eV": -6.7}, "F 2p": {"electrons_per_atom": 5.8, "centre_eV": -0.53, "lower_mark_eV": -1.1, "upper_mark_eV": -0.2}}, "shares_within_0.3_eV_of_the_valence_band_top_percent": {"F 2p": 94, "the rest": 5}, "shares_within_0.3_eV_of_the_conduction_band_bottom_percent": {"F 2p": 1, "Ba 5d": 1, "the rest": 98}, "shares_of_the_highest_filled_state_percent": {"F 2p": 93, "the rest": 7}, "shares_of_the_lowest_empty_state_percent": {"Ba 5d": 1, "the rest": 99}}, "structure": {"cell": {"a": 6.873, "b": 6.903, "c": 11.869, "beta": 125.14}, "sites": [["Cs", "4e", 0.2591, 0.0301, 0.7505], ["Ba", "2a", 0, 0, 0], ["Sr", "2d", 0.5, 0, 0.5], ["F", "4e", 0.1828, 0.0238, 0.2586], ["F", "4e", 0.2665, 0.71, 0.0404], ["F", "4e", 0.3335, 0.2252, 0.0419]], "relaxed_in": "r²SCAN", "starting_structure": "a calculated one from the Alexandria database"}, "ground_state": {"method": "r²SCAN", "program": "our DFT code", "energy_above_hull_meV_per_atom": 39, "magnetic_order": "none"}, "notes_on_the_results": {"notes": ["The highest energy at which Cs 5p holds most of the states is −4.68 eV, and the next band begins 3.40 eV above that. The highest energy at which Ba 5p holds most of the states is −8.23 eV, and the next band begins 3.15 eV above that.", "The rest of the states lies in shells that aren't named, such as most elements' outer s, or in no orbital, as between the atoms. At the conduction-band bottom it is so large that the named shells are a poor description. Most metals' empty p shells aren't projected on, so their neighbours' counts and shares take in part of that weight."]}, "run_times": {"this_property": ["Our DFT code, r²SCAN single point with density of states, 2 runs (20 atoms, 48 k-points, 384-point k-mesh for the density of states): 62 to 63 s each on 16 vCPUs (Intel Xeon).", "Of these, the runs added for the analysis of the shells (methods run: r²SCAN) used 17 vCPU-minutes.", "Of these, the runs added for the analysis of the band edges (methods run: r²SCAN) used 17 vCPU-minutes.", "A calculation may also rest on runs that weren't added for it."]}}